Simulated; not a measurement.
{"formula": "BaAl2Ge2", "space_group": "I4/mmm", "property": "relaxed structure and formation energy", "method": {"name": "r²SCAN", "program": "dft", "known_error": "On alloys and other crystals with few anions or none in our tests, it missed measured formation enthalpies by 0.05 eV per atom and volumes by 1.5% on average. Its competing phases and elements may have used one too. Put on one zero, their energies agreed within 0.13 meV per atom in nine of ten, but about one magnetic run in fifty ended in another state."}, "notes": ["A learned potential took the relaxation's first steps, and DFT finished it. No distortion of lower symmetry was looked for, except any that an order of spins or orbitals brings, so the crystal may be unstable against one.", "The hull is built from a list of measured and predicted phases of these elements, in the same method. Most of those were relaxed by a learned potential and then loosely by DFT, which in a few left the potential's cell as it was.", "The states at the Fermi level are averaged over about 0.1 eV.", "The formation energy is relative to bcc Ba, fcc Al and diamond Ge.", "A real form can lie above another if it is made at high pressure or temperature. DFT can also misrank two forms, as r²SCAN puts rutile above anatase, and hcp Co above bcc."], "values": {"formation_energy_eV_per_atom": -0.484, "energy_above_hull_meV_per_atom": 11, "cohesive_energy_eV_per_atom": 3.88, "band_gap_eV": 0.0, "states_at_fermi_level_per_eV_per_atom": 0.19, "unenhanced_sommerfeld_coefficient_mJ_per_K2_per_mol_of_atoms": 0.44, "density_g_per_cm3": 4.7, "volume_Å3_per_atom": 23.79, "magnetic_order": "none", "dimensions_of_bonding": 3, "is_polar": false, "nearest_neighbours_Å": {"Al–Ge": 2.58, "Ba–Ge": 3.5}, "neighbours": {"Ba": "8 Ge at 3.50 Å, 8 Al at 4.03 Å and 4 Ba at 4.15 Å", "Al": "4 Ge at 2.58 Å and 4 Al at 2.93 Å", "Ge": "4 Al at 2.58 Å and 4 Ba at 3.50 Å"}, "shortest_distances_of_other_pairs_Å": {"Ge–Ge": 3.83}, "lowest_mixture_of_other_formulas": [{"formula": "BaGe2", "space_group": "Pnma", "share_of_atoms": 0.6, "formation_energy_eV_per_atom": -0.631, "structure_is_from": "the Materials Project"}, {"formula": "Al", "share_of_atoms": 0.4}], "energy_above_that_mixture_meV_per_atom": -106}, "measured": ["Measured at an unlisted temperature: a = 4.185 Å and c = 13.453 Å (Leoni et al., Solid State Sciences 5, 139, 2003; COD 1532740). The relaxed volume is 1.0% larger. In the measured cell, the relaxed fractional coordinates put every atom within 0.02 Å of its measured place.", "Measured: volume 23.56 Å³/atom (diffraction)."], "structure": {"cell": {"a": 4.146, "c": 13.839}, "sites": [["Ba", "2a", 0, 0, 0], ["Al", "4d", 0, 0.5, 0.25], ["Ge", "4e", 0, 0, 0.3615]], "relaxed_in": "r²SCAN", "before_relaxation": {"source": "a measured one from the Crystallography Open Database", "space_group": "I4/mmm", "cell": {"a": 4.185, "c": 13.453}, "sites": [["Ba", "2a", 0, 0, 0], ["Al", "4d", 0, 0.5, 0.25], ["Ge", "4e", 0, 0, 0.3624]]}}, "notes_on_the_results": {"notes": ["The crystal lies 11 meV per atom above another structure of this formula, a measured one (COD 1532737) in space group Pnma. That structure has a formation energy of −0.495 eV per atom and 24.1 Å³ per atom, and is listed with 20 atoms in its primitive cell. On its own mesh of k-points, that structure's gap is zero in r²SCAN.", "The relaxed crystal is itself among the listed phases, one from the Materials Project, and the Materials Project or the COD lists a sample in its space group.", "No moments survive from a start with parallel spins.", "It has no gap, as the valence and conduction bands overlap, by at least 0.46 eV."]}, "run_times": {"relaxation_and_ground_state": ["r²SCAN single point, 4 runs (5 atoms): from 5 s (288 k-points, light settings) to 9 s (800 k-points) on 4 vCPUs (AMD EPYC), summing to 30 s.", "r²SCAN relaxation (5 atoms, 400 k-points, 4 steps): 12 s on 4 vCPUs (AMD EPYC).", "r²SCAN single point with band energies, 2 runs (5 atoms, 400 k-points): 6 s (bands at 17 k-points) and 11 s (bands at 172 k-points) on 4 vCPUs (AMD EPYC).", "r²SCAN single point with band energies (5 atoms, 400 k-points, bands at 545 k-points): 10 s on 16 vCPUs (AMD EPYC).", "Together these used 6.6 vCPU-minutes."]}}